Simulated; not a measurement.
{"formula": "Sr3YIr8", "space_group": "R3m", "property": "plasma frequency and Fermi velocity", "method": {"name": "r²SCAN", "program": "The DFT code and BoltzTraP2 26.3.1", "known_error": "In our tests on 28 metals, its plasma frequencies missed the measured ones by 13% in the median and were mostly too high, most of all in the magnets Fe and FeSn, at 1.7 and 2.6 times the measured."}, "notes": ["BoltzTraP2 interpolated the bands from 663 irreducible k-points. The sums over the Fermi surface are at 300 K, without spin–orbit coupling. The plasma frequency is Drude's, unscreened. All electrons are taken to have one mean free path λ, which isn't calculated. Correlations that make electrons heavier are left out.", "These are the figures of the magnetic order that is given, and can change much with that order."], "caution": "The crystal's structure or ground state is in some doubt; see the notes after the results.", "structure": {"cell": {"a": 5.42, "c": 26.486}, "sites": [["Sr", "3a", 0, 0, 0], ["Sr", "3a", 0, 0, 0.124], ["Sr", "3a", 0, 0, 0.4969], ["Y", "3a", 0, 0, 0.6232], ["Ir", "3a", 0, 0, 0.3106], ["Ir", "3a", 0, 0, 0.8106], ["Ir", "9b", 0.1646, 0.8354, 0.8963], ["Ir", "9b", 0.1686, 0.8314, 0.392]], "relaxed_in": "r²SCAN", "starting_structure": "a calculated one from the Alexandria database"}, "values": {"plasma_frequency_eV": 3.07, "rms_fermi_velocity_1e5_m_per_s": 3.18, "resistivity_times_mean_free_path_1e-16_ohm_m2": 19.2, "lowest_plasma_frequency_eV": 2.73, "highest_plasma_frequency_eV": 3.22, "resistivity_times_mean_free_path_along_best_axis_1e-16_ohm_m2": 17.9, "resistivity_times_mean_free_path_along_worst_axis_1e-16_ohm_m2": 22.4, "spin_polarisation_of_current_percent": 27}, "ground_state": {"method": "r²SCAN", "program": "dft", "energy_above_hull_meV_per_atom": 41, "magnetic_order": "ferromagnetic", "kind_of_order_is_decided_in_this_method": false}, "notes_on_the_results": {"notes": ["The plasma frequency is 3.22 eV in the ab plane and 2.73 along c, with a root mean square of 3.07.", "The resistivity times λ is 17.9 × 10⁻¹⁶ Ω m² in the ab plane and 22.4 along c, with a harmonic mean of 19.2.", "The mean plasma frequency is 2.44 eV for the majority spin and 1.85 eV for the minority spin, which add in squares. In these sums the two spins have 0.27 and 0.39 states per eV and atom, with root-mean-square velocities of 3.97 and 2.50 × 10⁵ m/s. With one relaxation time, the current's spin polarisation is 27%, in favour of the majority spin.", "The remaining notes are on the crystal's structure and ground state.", "The magnetic order is undecided, since the lowest states are too close to rank with confidence. DFT often gives a metal weak moments that the real one lacks, so this one's may not be real.", "The moments vanish in a run with spin–orbit coupling, so the magnetic order that is given may exist only without it."]}, "run_times": {"this_property": ["r²SCAN single point with band energies, 8 runs (12 atoms, 500 k-points, spin-polarised): from 30 s (bands at 48 k-points) to 1.8 min (bands at 320 k-points) on 16 vCPUs (AMD EPYC), summing to 9.3 min.", "BoltzTraP2, band interpolation and Boltzmann transport, 4 runs (12 atoms, 18 bands): from 5 s (48 irreducible k-points) to 18 s (663 irreducible k-points) on 4 vCPUs (Intel Xeon), summing to 44 s.", "Together these used 2.5 vCPU-hours."]}}